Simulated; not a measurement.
{"formula": "RbAl(NH2)4", "space_group": "P4/n", "property": "orbital make-up of the electronic states", "method": {"name": "r²SCAN+rVV10, with Löwdin's projections of the states", "program": "our DFT code", "known_error": "In our tests on 61 crystals, our DFT code and VASP agreed within 0.05 eV on a centre and 1 point on a share nine times in ten, but another choice of orbitals often changes a share by 10 to 60% of itself, and typically moves a centre by 0.1 eV, or by 0.3 for an early metal's d and 0.7 for a metal's p."}, "notes": ["Our DFT code projects the states on free atoms' orbitals, made orthogonal by Löwdin's method, and our own script averages over energy, so counts and shares are approximate.", "A shell's centre is the mean energy of the middle 80% of its filled states, over all its element's atoms, and its marks are the means around their 10% and 90% points. Its count includes its share of the bonds, so a formally empty shell has one too.", "What a shell has below the lowest energy that is counted, as in the 2s bands of N, O and F, is left out, so its count can be short.", "Energies are from the valence-band top, and states are counted down to −12 eV, or −17 for Rb 4p. A shell may have gaps between its marks, so its centre is a mean and needn't be a level. Weight in a distant band can pull a mark far out, and the centre too.", "The shares of the highest filled and the lowest empty state are means over any states that are degenerate with them. Those within 0.3 eV can differ, since a flatter band nearby can outweigh that state.", "These states are calculated without spin–orbit coupling, which would split Rb 4p.", "The remaining notes are on the crystal's structure and ground state.", "The gap in r²SCAN+rVV10 is typically 20 to 30% too narrow, by our tests."], "caution": "Some of these results are doubtful; see the notes after them.", "values": {"filled_shells": {"Rb 4p": {"electrons_per_atom": 6.0, "centre_eV": -10.06, "lower_mark_eV": -10.2, "upper_mark_eV": -10.0}, "Al 3p": {"electrons_per_atom": 1.0, "centre_eV": -3.47, "lower_mark_eV": -5.9, "upper_mark_eV": -0.9}, "N 2p": {"electrons_per_atom": 4.5, "centre_eV": -3.29, "lower_mark_eV": -6.6, "upper_mark_eV": -0.4}, "H 1s": {"electrons_per_atom": 0.4, "centre_eV": -5.9, "lower_mark_eV": -7.1, "upper_mark_eV": -3.7}}, "shares_within_0.3_eV_of_the_valence_band_top_percent": {"N 2p": 96, "H 1s": 1, "the rest": 3}, "shares_within_0.3_eV_of_the_conduction_band_bottom_percent": {"H 1s": 11, "N 2p": 3, "Al 3p": 1, "the rest": 85}, "shares_of_the_highest_filled_state_percent": {"N 2p": 97, "the rest": 2}, "shares_of_the_lowest_empty_state_percent": {"H 1s": 11, "N 2p": 1, "the rest": 88}}, "structure": {"origin_choice": 2, "cell": {"a": 7.181, "c": 5.164}, "sites": [["Rb", "2c", 0.25, 0.25, 0.232], ["Al", "2a", 0.25, 0.75, 0], ["N", "8g", 0.0788, 0.6523, 0.2308], ["H", "8g", 0.0381, 0.4236, 0.8008], ["H", "8g", 0.0665, 0.7141, 0.4066]], "relaxed_in": "r²SCAN+rVV10", "starting_structure": "a measured one from the Crystallography Open Database"}, "ground_state": {"method": "r²SCAN+rVV10", "program": "our DFT code", "energy_above_hull_meV_per_atom": 0, "magnetic_order": "none"}, "notes_on_the_results": {"notes": ["The highest energy at which Rb 4p holds most of the states is −9.96 eV, and the next band begins 2.40 eV above that.", "The rest of the states lies in shells that aren't named, such as most elements' outer s, or in no orbital, as between the atoms. At the conduction-band bottom it is so large that the named shells are a poor description. Most metals' empty p shells aren't projected on, so their neighbours' counts and shares take in part of that weight.", "The remaining notes are on the crystal's structure and ground state.", "Its volume ends 10% smaller than in the measured structure from which it began. The calculation leaves out thermal and zero-point expansion."]}, "run_times": {"this_property": ["Our DFT code, r²SCAN+rVV10 single point with density of states (28 atoms, 80 k-points, 704-point k-mesh for the density of states): 15 s on 16 vCPUs (AMD EPYC)."]}}